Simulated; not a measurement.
{"formula": "Mn2CoGe", "space_group": "P4/mmm", "property": "Bader charges", "method": {"name": "r²SCAN, with Bader's analysis of the density", "program": "our DFT code", "known_error": "In our tests on over 100 crystals, our DFT code's and VASP's mean charges of an element differed by 0.01 e in the median, and by about 0.3 e at most, in perchlorates, where our DFT code's match a calculation with all the electrons."}, "notes": ["A Bader charge is not an oxidation state: in a salt it's usually smaller, and in an alloy it also counts how the atoms share the space.", "Our own script averages the atoms' charges, and gives any maximum of the density on a bond between two like atoms of a non-metal or metalloid to those atoms.", "Electrons between the atoms, as in an electride, count as an atom's unless the density has a maximum there.", "The remaining notes are on the crystal's structure and ground state.", "r²SCAN puts the magnetic metals Cr, Fe and Co too low in energy beside many of their compounds, so one that has been made can seem unstable, most of all where that element is among its competing phases.", "r²SCAN can give a metal moments that are too large, or that the real one lacks, and can choose the wrong order.", "r²SCAN's large moments on Mn made several metals' volumes over 5% too large in our tests."], "caution": "The crystal's structure or ground state is in some doubt; see the notes after the results.", "structure": {"cell": {"a": 4.032, "c": 3.28}, "sites": [["Mn", "2e", 0, 0.5, 0.5], ["Co", "1a", 0, 0, 0], ["Ge", "1c", 0.5, 0.5, 0]], "relaxed_in": "r²SCAN", "starting_structure": "a calculated one from the Alexandria database"}, "values": {"mean_charges_e": {"Mn": 0.49, "Co": -0.26, "Ge": -0.72}, "mean_basin_volumes_Å3": {"Mn": 11.5, "Co": 13.3, "Ge": 17.0}}, "ground_state": {"method": "r²SCAN", "program": "our DFT code", "energy_above_hull_meV_per_atom": 43, "magnetic_order": "ferromagnetic"}, "notes_on_the_results": {"notes": ["The remaining notes are on the crystal's structure and ground state.", "The crystal's relaxation moved far from the starting structure."]}, "run_times": {"this_property": ["Our DFT code, r²SCAN single point with Bader charges (4 atoms, 3,920 k-points, spin-polarised): 74 s on 4 vCPUs (AMD EPYC)."]}}